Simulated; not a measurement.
{"material": "amorphous Al₆₇Li₃₃ oxide", "family": "silicate glasses and oxynitrides", "design": {"base": "Al", "second": "Li", "second_percent": 33, "third": null, "third_percent": 0, "fourth": null, "fourth_percent": 0, "nitrogen": 0}, "nominal_atomic_percent": {"Al": 30.88, "Li": 15.21, "O": 53.92}, "method": "One cell of this glass, which learned potentials quenched from the melt and DFT then relaxed. One cell's values scatter about the glass's. Springs kept the hot anions from pairing. So fast a quench leaves more disorder than a real glass has, and the composition may really crystallise or unmix. VASP then calculated the cells in r²SCAN+rVV10 at one k-point, without spin. A cell counts as relaxed if no force is over 0.15 eV/Å. A learned potential proposes how the ions follow a strain or a field, and directions in which it slides are pinned. That can leave one cell's modulus a fifth too high. The moduli are Voigt's averages, an upper bound. Neighbours are counted within 1.32 times the cation's usual distance to its three nearest anions, and their means are over the cations. The mean bond length averages each kind of bond's median. The formation energy is from the elements' crystals and molecules, whose runs had their own cutoff and k-meshes, with no correction. The electrons' responses are plain r²SCAN's. The spectrum is of independent electrons on a finer mesh, with the empty bands raised by HSE06's shift. Tauc's line is fitted where α is 30,000 to 200,000 per cm, and no gap is given where it ends well below the cells' lowest transitions. The index is at 633 nm, from ε∞ in a finite field, with that spectrum's dispersion.", "check_against_measurements": {"summary": "Against measurements on dense films and bulk glasses of oxides and oxynitrides, this method's mean error, and its root-mean-square error in a change, were: density 1% low and 5% (45 cases); Young's modulus 18% low and 21% (29 cases); index 1% high and 3% (34 cases); dielectric constant κ 3% low and 37% (76 cases); Tauc gap 13% low and 23% (31 cases, and 1 with no value). Over amorphous materials of all sorts, they were 1% high and 2% for 50 bond lengths, and 1% high and 13% for 53 coordination numbers. No formation energy or thermal conductivity was compared.", "properties": {"density": {"bar": "met", "least_change_taken_as_resolved": "12%"}, "Young's modulus": {"bar": "missed, with an error in a change of 21% (23% among films), against a bar of 11% and 64% for predicting no change", "least_change_taken_as_resolved": "26%"}, "refractive index": {"bar": "missed, with an error in a change of 4.1% among films, against a bar of 3.5% and 19% for predicting no change", "least_change_taken_as_resolved": "7%"}, "dielectric constant κ": {"bar": "missed, with an error in a change of 37% (45% among films), against a bar of 15% and 90% for predicting no change", "least_change_taken_as_resolved": "45%"}, "Tauc gap": {"bar": "missed, with an error in a change of 23%, against a bar of 9% and 39% for predicting no change", "least_change_taken_as_resolved": "26%"}, "mean bond length": {"bar": "missed, with an error in a change of 2.7% among films, against a bar of 2% and 22% for predicting no change", "least_change_taken_as_resolved": "4%"}, "mean coordination number": {"bar": "missed, with an error in a change of 13% (15% among films), against a bar of 10% and 69% for predicting no change", "least_change_taken_as_resolved": "17%"}}}, "atoms_in_the_cell": {"Al": 31, "Li": 15, "O": 54}, "density_g_per_cm3": 2.646, "youngs_modulus_gpa": 121.409, "mean_coordination": 4.13, "mean_bond_length_angstrom": 1.849, "formation_energy_ev_per_atom": -3.008, "static_dielectric_constant": 8.004, "refractive_index": 1.613, "tauc_gap_ev": 5.265, "bulk_modulus_gpa": 89.695, "shear_modulus_gpa": 47.634, "electronic_dielectric_constant": 2.564, "hse06_gap_between_levels_at_gamma_ev": 5.463, "failures": [], "structure_from_the_learned_potential": {"cubic_cell_side_angstrom": 10.431, "positions_angstrom": {"Al": [[4.154, 0.276, 10.128], [9.472, 6.623, 7.876], [8.539, 8.366, 2.648], [0.21, 4.578, 9.971], [7.084, 5.636, 6.223], [3.011, 4.623, 9.982], [6.511, 1.137, 1.558], [2.687, 8.49, 3.567], [0.101, 7.598, 0.232], [10.424, 4.204, 4.276], [8.327, 3.677, 8.365], [7.821, 5.412, 3.181], [2.248, 3.607, 1.876], [1.77, 9.694, 6.323], [5.728, 2.685, 9.347], [0.409, 6.127, 2.616], [5.266, 5.225, 8.614], [5.218, 9.006, 2.062], [5.879, 7.727, 4.208], [0.616, 1.966, 6.642], [3.47, 7.66, 10.309], [7.301, 8.66, 6.902], [3.59, 1.551, 7.298], [8.122, 1.119, 7.276], [9.688, 0.115, 1.082], [9.948, 9.49, 8.52], [2.021, 0.871, 1.985], [7.336, 0.055, 4.384], [3.977, 6.307, 6.072], [1.299, 6.68, 5.486], [4.29, 8.979, 7.683]], "Li": [[8.701, 1.657, 9.903], [1.224, 4.849, 7.282], [9.75, 2.863, 1.707], [0.236, 0.051, 3.884], [1.799, 7.207, 8.239], [1.393, 1.798, 9.643], [6.045, 2.649, 6.061], [1.844, 9.687, 9.601], [2.758, 3.561, 5.478], [5.579, 6.239, 1.013], [3.581, 6.207, 2.615], [4.24, 1.402, 4.131], [5.222, 3.868, 1.797], [7.476, 4.121, 0.528], [8.341, 2.956, 5.255]], "O": [[8.763, 3.97, 3.723], [9.019, 6.683, 2.728], [4.282, 3.789, 8.994], [4.452, 9.007, 3.63], [9.51, 2.17, 7.521], [9.217, 3.412, 10.253], [6.243, 0.873, 3.267], [3.429, 10.254, 6.773], [0.67, 3.343, 5.577], [5.97, 8.966, 7.864], [4.236, 2.389, 5.918], [9.544, 5.007, 8.473], [1.674, 5.297, 9.054], [6.738, 4.418, 9.168], [10.15, 0.221, 9.799], [1.094, 9.321, 7.872], [8.792, 9.801, 3.635], [7.025, 6.222, 4.577], [1.598, 3.444, 0.219], [5.421, 5.625, 6.908], [7.487, 1.277, 5.668], [4.356, 7.675, 1.361], [0.149, 5.927, 4.448], [0.281, 1.223, 1.963], [1.889, 8.333, 5.173], [9.695, 8.767, 1.322], [9.586, 7.847, 9.165], [7.685, 4.063, 6.618], [7.245, 2.043, 8.52], [8.115, 0.819, 1.058], [4.477, 6.68, 4.456], [5.35, 10.331, 0.933], [3.497, 7.524, 7.216], [2.583, 0.655, 0.32], [4.645, 1.297, 8.783], [0.079, 5.936, 0.788], [0.861, 4.279, 2.726], [0.463, 6.769, 6.974], [3.514, 4.721, 1.342], [2.514, 5.408, 5.841], [8.563, 9.831, 7.456], [1.752, 7.915, 10.268], [1.905, 7.066, 2.815], [2.921, 2.224, 2.69], [6.733, 8.231, 2.606], [6.681, 5.065, 1.935], [5.93, 2.527, 0.663], [1.982, 9.934, 2.991], [0.76, 0.526, 5.668], [4.269, 6.207, 9.663], [6.761, 8.952, 5.232], [1.967, 2.06, 7.762], [3.809, 9.148, 9.391], [7.942, 6.986, 7.053]]}}, "structure_relaxed_by_dft": {"cubic_cell_side_angstrom": 10.423, "positions_angstrom": {"Al": [[4.162, 0.277, 10.121], [9.459, 6.616, 7.871], [8.535, 8.359, 2.651], [0.208, 4.578, 9.957], [7.079, 5.626, 6.218], [3.003, 4.622, 9.968], [6.507, 1.138, 1.556], [2.686, 8.48, 3.56], [0.096, 7.589, 0.239], [10.415, 4.199, 4.272], [8.326, 3.669, 8.358], [7.812, 5.41, 3.177], [2.246, 3.611, 1.873], [1.772, 9.682, 6.317], [5.721, 2.687, 9.333], [0.405, 6.119, 2.613], [5.262, 5.225, 8.609], [5.215, 9.001, 2.064], [5.871, 7.719, 4.206], [0.613, 1.961, 6.646], [3.46, 7.657, 10.302], [7.301, 8.648, 6.902], [3.595, 1.547, 7.29], [8.112, 1.116, 7.273], [9.688, 0.117, 1.089], [9.942, 9.478, 8.516], [2.026, 0.879, 1.993], [7.324, 0.048, 4.383], [3.972, 6.296, 6.067], [1.294, 6.678, 5.476], [4.287, 8.964, 7.681]], "Li": [[8.702, 1.647, 9.883], [1.202, 4.845, 7.272], [9.715, 2.862, 1.712], [0.235, 0.054, 3.882], [1.788, 7.225, 8.225], [1.387, 1.8, 9.635], [6.06, 2.655, 6.054], [1.837, 9.695, 9.596], [2.751, 3.547, 5.461], [5.578, 6.246, 0.996], [3.587, 6.199, 2.619], [4.274, 1.387, 4.114], [5.211, 3.864, 1.79], [7.471, 4.112, 0.526], [8.344, 2.948, 5.244]], "O": [[8.756, 3.964, 3.707], [9.01, 6.677, 2.721], [4.276, 3.789, 8.985], [4.45, 8.994, 3.635], [9.502, 2.165, 7.53], [9.207, 3.41, 10.232], [6.236, 0.876, 3.268], [3.428, 10.241, 6.772], [0.654, 3.337, 5.581], [5.969, 8.941, 7.87], [4.242, 2.389, 5.913], [9.542, 4.998, 8.455], [1.667, 5.3, 9.042], [6.734, 4.413, 9.151], [10.159, 0.214, 9.799], [1.096, 9.302, 7.864], [8.786, 9.789, 3.641], [7.017, 6.214, 4.572], [1.595, 3.449, 0.218], [5.419, 5.623, 6.902], [7.485, 1.27, 5.664], [4.344, 7.677, 1.363], [0.145, 5.922, 4.44], [0.286, 1.228, 1.971], [1.884, 8.327, 5.162], [9.689, 8.763, 1.325], [9.574, 7.836, 9.163], [7.68, 4.052, 6.611], [7.232, 2.041, 8.509], [8.116, 0.827, 1.063], [4.472, 6.666, 4.45], [5.355, 10.321, 0.932], [3.489, 7.514, 7.207], [2.596, 0.668, 0.331], [4.644, 1.297, 8.775], [0.071, 5.926, 0.787], [0.863, 4.278, 2.725], [0.447, 6.774, 6.956], [3.511, 4.722, 1.333], [2.505, 5.401, 5.828], [8.556, 9.821, 7.456], [1.743, 7.913, 10.264], [1.898, 7.062, 2.809], [2.924, 2.236, 2.697], [6.731, 8.227, 2.608], [6.666, 5.062, 1.935], [5.925, 2.524, 0.657], [1.989, 9.928, 2.987], [0.76, 0.524, 5.668], [4.263, 6.209, 9.653], [6.753, 8.94, 5.236], [1.969, 2.054, 7.755], [3.802, 9.145, 9.385], [7.931, 6.975, 7.051]]}}, "run_times": ["melt and quench on the learned potential PET-MAD-S 1.6 (with VASP's single points, to correct its pressure), 6 runs (99 to 100 atoms): 6,442 to 6,664 s each on 4 vCPUs (AMD EPYC).", "r²SCAN+rVV10 relaxation in VASP, 6 runs (99 to 100 atoms): 223 to 460 s each on 16 vCPUs (AMD EPYC).", "r²SCAN response to a field in VASP, 4 runs (99 to 100 atoms): 722 to 886 s each on 16 vCPUs (AMD EPYC, Intel Xeon).", "r²SCAN+rVV10 force constants in VASP, 4 runs (99 to 100 atoms): 583 to 785 s each on 16 vCPUs (AMD EPYC).", "r²SCAN+rVV10 elastic constants in VASP, 6 runs (99 to 100 atoms): 568 to 972 s each on 16 vCPUs (AMD EPYC).", "HSE06 levels in VASP, 4 runs (99 to 100 atoms): 69 to 130 s each on 16 vCPUs (AMD EPYC, Intel Xeon).", "r²SCAN optical spectrum in VASP, 4 runs (99 to 100 atoms): 331 to 570 s each on 16 vCPUs (AMD EPYC, Intel Xeon)."]}